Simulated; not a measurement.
{"case": "Ge in place of Si at the interface of SiO₂ on Si(110), graded model", "method": "The results below are calculated by density functional theory, and not measured. Each follows the name of its functional. The learned potential PET-MAD relaxed 294 starting structures. From its lowest, r²SCAN in our DFT code (PAW, 500 eV, Gaussian smearing of 0.1 eV) relaxed 21 to 0.02 eV/Å on a shifted 3×3 k-mesh, and gave the listed sites' values on 6×5. The slab has a dipole correction. Its two ends are held, at the distance that PET-MAD's relaxation or else the clean cell gave, unless r²SCAN's stress across it was over 0.3 GPa and so reset that. HSE06, also in our DFT code, ran on the whole cell at r²SCAN's structures. Its value is its difference from r²SCAN on 3×3, added to r²SCAN's. Taking that on 2×2 instead moves the energies and shifts that are given by up to 0.01 eV. For the lower density, only each region's lowest site, and any undistorted rival of a distorted one, were relaxed again by r²SCAN in a wider cell, with spin where they had it and values on 3×3. The meshes leave a change of under about 0.03 eV between the densities unresolved. A site has spin only where a moment is given. Nothing has spin–orbit coupling.", "check_against_measurements": "This method failed its check against measurements: at Si/SiO₂, r²SCAN missed six segregation energies from silicon's interior by 0.46 eV (root mean square), binding all five donors and acceptors 0.4 to 0.5 eV too weakly, and HSE06 did no better. Four energies that involve the oxide's interior put the dopant 2.5 to 4.6 eV too high there, and five potential steps missed measured changes in the band offset, mostly at unknown densities of dopant, by 1.06 eV, against 0.64 eV for guessing no change. No measurement tested the offsets themselves, which site is lowest, or any interface but SiO₂ on Si and on SiC.", "numerical_checks": "In 13 cases at insulators, r²SCAN single points in VASP came within 0.06 eV of our DFT code's for one segregation energy each and any shift, and a finer k-mesh moved those by up to 0.03 eV. A longer search found one lower site for that energy, of N by 0.18 eV, and a form of Se in Si that only a dense sheet can take.", "limits": "This is one ordered interface at 0 K, with one dopant atom in each cell. It has no steps, dislocations, vacancies, clusters or second phases, which can dominate a real sample, and nothing tests whether so much of the dopant would dissolve.", "interface": "Calculated figures here are r²SCAN's, unless another method is named. The slab has 30 Å of Si(110), at r²SCAN's lattice constant (a = 5.444 Å), under 16 Å of SiO₂. The oxide is one small network of SiO₄ tetrahedra, of about 2.3 g/cm³ on average, which stands in for the glass but repeats with the cell. The middle of its widest cage is about 2.9 Å from the nearest atom. No bond dangles, and hydrogen closes both outer faces. The cell has six Si atoms that bond both to O and to the semiconductor, with which they are counted. They lie over 1.9 Å of height, and of them four have one O neighbour and two have three O neighbours. Three O atoms each bridge two of them. It is from 176 networks that were annealed by switching bonds under a model of springs. Of the denser ones with this bonding, the learned potential PET-MAD picked and annealed four of low energy, and r²SCAN's energies chose among those. A real interface has many local structures, and this is only one. It was relaxed in r²SCAN with its top free, and its outer atoms at both ends are held from then on. Two dozen coolings of 3 ps with PET-MAD, which began at 700 to 1900 K, all returned to it.", "definitions": "The segregation energy is that of the cell with Ge on the lowest site found at the interface, less that with it on the lowest found in one side's interior, both in place of Si. It is negative where the dopant prefers the interface, which reaches from about 4.1 Å under the boundary to 3.4 Å over it. The boundary is the height at which Si, below, meets SiO₂. The energies in sites count from that lowest site at the interface. Every cell is neutral and has one dopant, so in an interior too the dopants form a sheet. Its carriers can pass to the other side, 1 to 2 nm away, so that reference isn't a bulk crystal's at a set Fermi level. The shift, or potential step, is the rise that the dopant gives to the bands of SiO₂ against those of Si, from the electrostatic potential at each side's deep atoms. Ge was also tried in place of O or as an interstitial, with DFT only where the potential put that near the lowest. Sites that replace different atoms are compared at the chemical potentials that the crystals Si and SiO₂ set, which is the oxygen-poor limit, with silica or germania in the quartz form.", "dopant_density_in_1e14_per_cm2": 1.59, "segregation_energy_eV": {"from the interior of Si": {"r2SCAN": -0.11, "HSE06": -0.11}, "from the interior of SiO₂": {"r2SCAN": null, "HSE06": null}}, "potential_step_eV": {"r2SCAN": -0.03, "HSE06": -0.03}, "lowest_site_at_the_interface": {"relaxed_in": "r2SCAN", "place": "the second atomic layer of Si", "sort": "in place of Si", "height_over_the_boundary_A": -1.2, "neighbours": "4 Si at 2.41 to 2.46 Å", "replaces_atom": 112}, "partition_energy_eV": {"inside SiO₂ less inside Si": {"r2SCAN": null, "HSE06": null}}, "at_a_lower_density_in_r2SCAN": {"dopant_density_in_1e14_per_cm2": 0.8, "segregation_energy_eV": {"from the interior of Si": -0.11, "from the interior of SiO₂": null}, "potential_step_eV": -0.01, "neighbours_at_the_interface": "4 Si at 2.41 to 2.47 Å"}, "sites": [{"relaxed_in": "r2SCAN", "place": "the interior of Si", "sort": "in place of Si", "height_over_the_boundary_A": -14.7, "neighbours": "4 Si at 2.39 to 2.40 Å", "replaces_atom": 43, "counts_as_the_interface": false, "energy_eV": {"r2SCAN": 0.11, "HSE06": 0.11}}, {"relaxed_in": "r2SCAN", "place": "the fifth atomic layer of Si", "sort": "in place of Si", "height_over_the_boundary_A": -8.9, "neighbours": "4 Si at 2.39 to 2.40 Å", "replaces_atom": 25, "counts_as_the_interface": false, "energy_eV": {"r2SCAN": 0.11}}, {"relaxed_in": "r2SCAN", "place": "the second atomic layer of Si", "sort": "in place of Si", "height_over_the_boundary_A": -3.1, "neighbours": "4 Si at 2.41 to 2.44 Å", "replaces_atom": 8, "counts_as_the_interface": true, "energy_eV": {"r2SCAN": 0.04}, "potential_step_eV": {"r2SCAN": -0.01}}, {"relaxed_in": "r2SCAN", "place": "the second atomic layer of Si", "sort": "in place of Si", "height_over_the_boundary_A": -3.0, "neighbours": "4 Si at 2.40 to 2.46 Å", "replaces_atom": 11, "counts_as_the_interface": true, "energy_eV": {"r2SCAN": 0.04}, "potential_step_eV": {"r2SCAN": -0.03}}, {"relaxed_in": "r2SCAN", "place": "the first atomic layer of Si", "sort": "in place of Si", "height_over_the_boundary_A": -1.2, "neighbours": "1 O at 1.84 Å and 3 Si at 2.43 to 2.46 Å", "replaces_atom": 115, "counts_as_the_interface": true, "energy_eV": {"r2SCAN": 0.71}, "potential_step_eV": {"r2SCAN": 0.11}}, {"relaxed_in": "r2SCAN", "place": "the second atomic layer of Si", "sort": "in place of Si", "height_over_the_boundary_A": -1.2, "neighbours": "4 Si at 2.41 to 2.46 Å", "replaces_atom": 112, "counts_as_the_interface": true, "energy_eV": {"r2SCAN": 0.0, "HSE06": 0.0}, "potential_step_eV": {"r2SCAN": -0.03, "HSE06": -0.03}}, {"relaxed_in": "r2SCAN", "place": "the second atomic layer of Si", "sort": "in place of Si", "height_over_the_boundary_A": -1.2, "neighbours": "4 Si at 2.39 to 2.45 Å", "replaces_atom": 113, "counts_as_the_interface": true, "energy_eV": {"r2SCAN": 0.04, "HSE06": 0.05}, "potential_step_eV": {"r2SCAN": -0.04, "HSE06": -0.04}}, {"relaxed_in": "r2SCAN", "place": "the interior of SiO₂", "sort": "in place of Si", "height_over_the_boundary_A": 6.2, "neighbours": "4 O at 1.71 to 1.74 Å", "replaces_atom": 109, "counts_as_the_interface": false, "energy_eV": {"r2SCAN": 4.01}}, {"relaxed_in": "r2SCAN", "place": "the interior of SiO₂", "sort": "in place of O", "height_over_the_boundary_A": 8.2, "neighbours": "2 Si at 2.35 to 2.40 Å", "replaces_atom": 155, "moved_off_that_site_A": 1.1, "counts_as_the_interface": false, "energy_eV": {"r2SCAN": 2.99}, "raises_the_upper_ends_levels_against_the_lowers_by_eV": {"r2SCAN": -0.19}}, {"relaxed_in": "r2SCAN", "place": "the interior of SiO₂", "sort": "in place of Si", "height_over_the_boundary_A": 9.8, "neighbours": "4 O at 1.73 Å", "replaces_atom": 3, "counts_as_the_interface": false, "energy_eV": {"r2SCAN": 3.97, "HSE06": 3.87}}], "change_in_an_electrons_potential_energy": {"about": "In r²SCAN, with the dopant on that lowest site: the median over the other atoms in slices of 4 Å, against the deep atoms of Si.", "height_over_the_boundary_A": [-29, -25, -21, -18, -14, -10, -6, -2, 2, 6, 10, 14], "eV": [0.0, 0.0, 0.0, 0.0, 0.0, 0.0, 0.0, -0.01, -0.03, -0.03, -0.03, -0.03]}, "why_null": ["For r²SCAN's segregation energy from SiO₂, HSE06's segregation energy from SiO₂, r²SCAN's partition energy, HSE06's partition energy and the lower density's energy from SiO₂: such values for the interior of SiO₂ missed measurements by 2.5 eV or more, so the calculated energies in the oxide are given only in sites."], "structures": {"about": "Cartesian positions in Å, both relaxed in r²SCAN. The doped one has the lowest site at the interface, and began from PET-MAD's relaxed structure. Atoms count from 1.", "cell": [[6.668, 0.0, 0.0], [0.0, 9.4299, 0.0], [0.0, 0.0, 60.9979]], "boundary_z": 37.82, "held_atoms": [91, 92, 93, 94, 95, 96, 97, 98, 99, 100, 101, 102, 118, 120, 124, 126, 127, 128, 129, 130, 133, 145, 156, 165], "clean": ["Si 0.567 1.468 48.106", "Si 3.583 3.421 53.250", "Si 2.363 8.650 47.657", "Si 4.360 9.141 45.310", "Si 5.279 6.269 39.639", "Si 2.171 5.567 36.552", "Si 3.274 2.391 34.633", "Si 5.557 3.110 34.696", "Si 3.353 0.015 34.574", "Si 1.094 6.248 34.591", "Si 5.528 5.514 34.767", "Si 1.155 8.598 34.629", "Si 2.209 3.135 32.686", "Si 4.441 6.265 32.781", "Si 4.466 8.627 32.688", "Si 2.220 5.480 32.687", "Si 0.011 0.001 32.736", "Si 6.649 2.363 32.731", "Si 5.549 5.493 30.831", "Si 5.548 3.136 30.798", "Si 1.115 8.644 30.801", "Si 1.103 6.286 30.785", "Si 3.342 9.411 30.773", "Si 3.331 2.338 30.779", "Si 4.442 6.275 28.891", "Si 4.449 8.631 28.855", "Si 0.001 9.424 28.873", "Si 2.218 3.134 28.862", "Si 2.218 5.494 28.866", "Si 6.663 2.351 28.872", "Si 3.331 2.349 26.940", "Si 5.553 3.135 26.946", "Si 3.334 9.421 26.936", "Si 1.108 6.279 26.943", "Si 5.553 5.492 26.959", "Si 1.111 8.637 26.946", "Si 2.220 3.136 25.016", "Si 4.443 6.279 25.029", "Si 4.444 8.636 25.014", "Si 2.220 5.494 25.019", "Si 6.666 9.423 25.021", "Si 6.665 2.350 25.020", "Si 5.554 5.494 23.101", "Si 5.554 3.136 23.095", "Si 1.110 8.638 23.095", "Si 1.109 6.280 23.094", "Si 3.332 9.423 23.091", "Si 3.332 2.350 23.093", "Si 4.443 6.280 21.173", "Si 4.444 8.638 21.168", "Si 6.666 9.424 21.170", "Si 2.221 3.137 21.169", "Si 2.220 5.495 21.170", "Si 6.666 2.352 21.170", "Si 3.332 2.352 19.244", "Si 5.555 3.138 19.245", "Si 3.332 9.424 19.244", "Si 1.109 6.282 19.245", "Si 5.555 5.495 19.247", "Si 1.110 8.639 19.245", "Si 2.221 3.139 17.319", "Si 4.444 6.282 17.321", "Si 4.444 8.639 17.319", "Si 2.221 5.496 17.320", "Si 6.666 9.426 17.320", "Si 6.666 2.353 17.320", "Si 5.555 5.497 15.396", "Si 5.555 3.140 15.395", "Si 1.110 8.640 15.395", "Si 1.110 6.283 15.395", "Si 3.333 9.426 15.395", "Si 3.333 2.354 15.395", "Si 4.444 6.284 13.471", "Si 4.444 8.641 13.470", "Si 6.667 9.427 13.471", "Si 2.222 3.140 13.470", "Si 2.222 5.498 13.471", "Si 6.667 2.355 13.471", "Si 3.334 2.355 11.547", "Si 5.555 3.142 11.547", "Si 3.333 9.428 11.547", "Si 1.110 6.285 11.547", "Si 5.556 5.499 11.547", "Si 1.111 8.642 11.547", "Si 2.221 3.143 9.626", "Si 4.444 6.286 9.626", "Si 4.446 8.642 9.626", "Si 2.223 5.499 9.626", "Si 6.666 9.430 9.626", "Si 0.001 2.356 9.626", "Si 5.557 5.501 7.713", "Si 5.557 3.143 7.713", "Si 1.111 8.644 7.713", "Si 1.111 6.287 7.713", "Si 3.334 0.000 7.713", "Si 3.334 2.357 7.713", "H 4.857 5.996 6.500", "H 6.257 2.648 6.500", "H 0.411 9.139 6.500", "H 1.811 5.792 6.500", "H 4.034 8.935 6.500", "H 2.634 2.852 6.500", "Si 6.418 1.852 45.154", "Si 0.259 4.402 48.715", "Si 2.346 7.737 43.420", "Si 0.923 7.784 38.429", "Si 4.346 6.399 36.691", "Si 4.501 8.812 36.525", "Si 3.590 4.908 43.981", "Si 5.688 4.008 41.790", "Si 1.596 2.778 43.025", "Si 2.206 3.159 36.647", "Si 0.143 9.240 36.651", "Si 5.937 0.711 50.585", "Si 6.625 2.201 36.651", "Si 3.734 1.757 40.960", "Si 3.093 8.274 40.574", "Si 1.174 1.818 52.686", "Si 0.315 7.496 45.558", "Si 0.372 7.428 51.647", "Si 2.491 6.385 49.655", "Si 5.752 4.823 45.959", "Si 5.042 5.104 50.980", "Si 3.822 0.589 52.675", "Si 3.871 2.070 37.960", "H 0.418 1.732 53.941", "H 3.541 4.177 54.505", "H 4.339 8.832 53.365", "H 0.593 7.793 53.045", "O 2.201 0.548 52.576", "O 5.015 1.116 44.850", "O 0.981 3.002 48.362", "O 2.069 3.185 52.666", "O 5.935 1.126 49.021", "O 5.844 4.786 47.569", "O 6.095 4.271 50.087", "O 3.858 0.455 37.638", "O 2.616 3.622 43.957", "O 5.730 4.968 40.485", "O 2.706 6.184 43.600", "O 0.297 1.226 46.535", "O 1.432 5.500 48.815", "O 6.576 8.674 50.731", "O 1.759 0.462 48.503", "O 5.826 6.357 51.617", "O 5.037 2.548 41.501", "O 6.431 7.404 39.507", "O 0.169 1.768 51.427", "O 3.801 5.553 50.061", "O 0.154 5.900 45.423", "O 2.452 1.995 41.908", "O 3.427 9.274 46.617", "O 2.141 8.436 39.276", "O 6.182 3.418 45.329", "O 4.240 5.125 45.458", "O 4.500 4.187 52.180", "O 5.511 8.101 45.724", "O 1.756 6.862 51.020", "O 5.438 2.569 37.777", "O 0.974 8.060 44.201", "O 3.535 8.634 44.030", "O 4.030 6.973 40.387", "O 2.147 8.062 41.863", "O 1.219 7.853 46.839", "O 4.214 1.937 53.514", "O 4.800 4.745 42.921", "O 0.532 3.767 42.305", "O 4.002 0.166 40.816", "O 3.408 2.334 39.487", "O 2.989 7.616 48.728", "O 1.357 6.344 37.779", "O 4.891 5.794 38.137", "O 4.431 0.701 51.171", "O 0.819 1.691 43.951"], "doped": ["Si 0.565 1.470 48.104", "Si 3.583 3.421 53.251", "Si 2.360 8.651 47.655", "Si 4.355 9.145 45.307", "Si 5.270 6.272 39.625", "Si 2.170 5.604 36.534", "Si 3.283 2.387 34.597", "Si 5.554 3.112 34.673", "Si 3.357 0.014 34.555", "Si 1.091 6.258 34.570", "Si 5.527 5.516 34.749", "Si 1.154 8.607 34.609", "Si 2.212 3.138 32.661", "Si 4.444 6.267 32.761", "Si 4.469 8.628 32.669", "Si 2.221 5.484 32.671", "Si 0.012 0.007 32.717", "Si 6.651 2.368 32.711", "Si 5.552 5.495 30.812", "Si 5.551 3.139 30.778", "Si 1.117 8.647 30.783", "Si 1.106 6.289 30.768", "Si 3.345 9.414 30.756", "Si 3.333 2.342 30.756", "Si 4.445 6.279 28.873", "Si 4.451 8.634 28.837", "Si 0.004 9.427 28.855", "Si 2.221 3.138 28.840", "Si 2.220 5.497 28.848", "Si 6.666 2.354 28.853", "Si 3.334 2.353 26.919", "Si 5.557 3.139 26.927", "Si 3.337 9.425 26.918", "Si 1.111 6.283 26.925", "Si 5.556 5.495 26.941", "Si 1.114 8.641 26.928", "Si 2.223 3.140 24.997", "Si 4.447 6.282 25.011", "Si 4.448 8.639 24.997", "Si 2.223 5.497 25.001", "Si 6.670 9.426 25.003", "Si 6.669 2.354 25.002", "Si 5.557 5.498 23.083", "Si 5.558 3.140 23.077", "Si 1.113 8.641 23.077", "Si 1.113 6.284 23.077", "Si 3.336 9.426 23.074", "Si 3.335 2.354 23.074", "Si 4.447 6.284 21.156", "Si 4.447 8.641 21.150", "Si 6.670 9.428 21.153", "Si 2.224 3.141 21.150", "Si 2.224 5.498 21.152", "Si 6.669 2.355 21.152", "Si 3.335 2.355 19.226", "Si 5.558 3.141 19.228", "Si 3.336 9.428 19.226", "Si 1.113 6.285 19.228", "Si 5.558 5.499 19.230", "Si 1.113 8.642 19.228", "Si 2.224 3.142 17.302", "Si 4.447 6.285 17.305", "Si 4.446 8.642 17.302", "Si 2.224 5.499 17.303", "Si 6.669 9.428 17.303", "Si 6.669 2.356 17.303", "Si 5.557 5.500 15.379", "Si 5.558 3.142 15.378", "Si 1.112 8.643 15.378", "Si 1.113 6.285 15.379", "Si 3.335 9.429 15.378", "Si 3.335 2.356 15.378", "Si 4.446 6.286 13.455", "Si 4.446 8.643 13.454", "Si 6.669 9.429 13.454", "Si 2.224 3.142 13.454", "Si 2.223 5.500 13.454", "Si 6.669 2.357 13.454", "Si 3.335 2.357 11.531", "Si 5.557 3.143 11.531", "Si 3.334 9.430 11.531", "Si 1.112 6.286 11.531", "Si 5.558 5.500 11.531", "Si 1.112 8.643 11.531", "Si 2.222 3.144 9.610", "Si 4.444 6.287 9.610", "Si 4.447 8.643 9.610", "Si 2.224 5.500 9.610", "Si 6.667 9.430 9.610", "Si 0.002 2.356 9.610", "Si 5.557 5.501 7.697", "Si 5.557 3.143 7.697", "Si 1.111 8.644 7.697", "Si 1.111 6.287 7.697", "Si 3.334 0.000 7.697", "Si 3.334 2.357 7.697", "H 4.857 5.996 6.484", "H 6.257 2.648 6.484", "H 0.411 9.139 6.484", "H 1.811 5.792 6.484", "H 4.034 8.935 6.484", "H 2.634 2.852 6.484", "Si 6.416 1.855 45.153", "Si 0.258 4.404 48.713", "Si 2.343 7.741 43.419", "Si 0.914 7.802 38.423", "Si 4.351 6.404 36.675", "Si 4.503 8.811 36.508", "Si 3.588 4.910 43.980", "Si 5.681 4.014 41.785", "Si 1.589 2.783 43.020", "Ge 2.200 3.170 36.647", "Si 0.141 9.245 36.632", "Si 5.938 0.711 50.585", "Si 6.605 2.196 36.629", "Si 3.731 1.755 40.964", "Si 3.084 8.277 40.570", "Si 1.174 1.818 52.686", "Si 0.311 7.500 45.556", "Si 0.372 7.428 51.647", "Si 2.490 6.386 49.655", "Si 5.750 4.826 45.959", "Si 5.041 5.104 50.980", "Si 3.822 0.589 52.675", "Si 3.876 2.054 37.964", "H 0.418 1.732 53.941", "H 3.541 4.177 54.505", "H 4.339 8.833 53.365", "H 0.593 7.793 53.045", "O 2.201 0.548 52.576", "O 5.010 1.123 44.850", "O 0.978 3.003 48.359", "O 2.069 3.185 52.666", "O 5.934 1.126 49.021", "O 5.843 4.791 47.569", "O 6.094 4.272 50.086", "O 3.861 0.443 37.635", "O 2.612 3.625 43.950", "O 5.717 4.971 40.478", "O 2.704 6.189 43.605", "O 0.296 1.227 46.533", "O 1.431 5.501 48.815", "O 6.576 8.674 50.731", "O 1.758 0.464 48.501", "O 5.826 6.357 51.617", "O 5.030 2.552 41.504", "O 6.422 7.407 39.496", "O 0.169 1.768 51.427", "O 3.801 5.554 50.060", "O 0.150 5.904 45.420", "O 2.444 1.997 41.903", "O 3.422 9.274 46.614", "O 2.124 8.456 39.280", "O 6.185 3.422 45.330", "O 4.237 5.122 45.457", "O 4.500 4.187 52.180", "O 5.507 8.106 45.719", "O 1.756 6.862 51.020", "O 5.435 2.563 37.771", "O 0.972 8.065 44.200", "O 3.531 8.642 44.025", "O 4.017 6.976 40.366", "O 2.142 8.057 41.860", "O 1.214 7.856 46.839", "O 4.214 1.937 53.514", "O 4.798 4.752 42.919", "O 0.527 3.772 42.298", "O 3.998 0.164 40.824", "O 3.410 2.324 39.486", "O 2.987 7.618 48.726", "O 1.360 6.370 37.766", "O 4.890 5.795 38.122", "O 4.431 0.701 51.171", "O 0.813 1.696 43.946"]}, "run_times": ["r²SCAN relaxation in our DFT code, 28 runs (174 to 348 atoms): 93 to 792 s each on 16 vCPUs (AMD EPYC, Intel Xeon).", "search of the dopant's sites with the learned potential PET-MAD (174 atoms): 1,203 s on 16 vCPUs (AMD EPYC).", "r²SCAN single point in our DFT code, 27 runs (2 to 348 atoms): 4 to 435 s each on 16 vCPUs (AMD EPYC).", "HSE06 single point in our DFT code, 5 runs (174 atoms): 149 to 174 s each on 32 vCPUs (AMD EPYC).", "HSE06 single point in our DFT code, 5 runs (174 atoms): 115 to 167 s each on 16 vCPUs (AMD EPYC).", "r²SCAN band edges of a bulk crystal in our DFT code, 2 runs (2 atoms): 4 to 5 s each on 16 vCPUs (AMD EPYC).", "HSE06 band edges of a bulk crystal in our DFT code (2 atoms): 6 s on 16 vCPUs (AMD EPYC)."]}